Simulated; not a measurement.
{"formula": "NpI3", "space_group": "Cmcm", "property": "Mössbauer parameters", "of": {"nucleus": "237Np"}, "method": {"name": "r²SCAN+rVV10", "program": "dft", "known_error": "In our tests its isomer shifts missed 6 measured ones by 6 mm/s on average, of a range of 92."}, "notes": ["The parameters are for atoms at rest. They are calculated with harder PAW data than usual. Velocities are for the γ ray of 59.54 keV. The coupling is eQVzz, for the ground level's tabulated quadrupole moment Q of +3886 mb (Stone, IAEA, INDC(NDS)-0833, 2021).", "The isomer shift is against NpAl₂, from the density at the nucleus by a straight line that is fitted to the measured shifts of 6 sites. So few sites, of which only one is in a metal, make the known error itself unsure. The one of Np(VI) was missed by 16 mm/s when it was left out of the fit. We haven't compared this nucleus's calculated couplings with measured ones.", "Spin–orbit coupling is left out, which can move the gradients at and beside Np and I. In our tests it moved some heavy elements' by next to nothing, and Bi's in Bi₂Se₃ by over half.", "The gradients are those of the magnetic state, whose order, uneven filling of the orbitals or slight distortion can give a site a gradient or an asymmetry that the structure's symmetry forbids.", "The remaining notes are on the crystal's structure and ground state.", "A partly filled 5f shell has several states in r²SCAN, and a calculation can end in one that is up to 0.1 eV per atom above the lowest, with another gap and another ranking of the magnetic orders.", "The ground state's moments on neptunium are the spins alone, without the orbital moments that spin–orbit coupling brings. The real moments on neptunium, and their order, may be quite different, or they may vanish.", "r²SCAN puts the filled 5f levels of neptunium too high and the empty ones too low, so the real gap may be much wider than r²SCAN's, as it was by 1.5 to 2 eV in our tests of three dioxides.", "With spin–orbit coupling a gap in r²SCAN+rVV10 is usually too narrow, so it needn't be nearer the real one than the gap without.", "r²SCAN+rVV10 can choose the wrong magnetic order, or give one to a crystal that really has none."], "caution": "The crystal's structure or ground state is in some doubt; see the notes after the results.", "values": {"sites": {"Np": {"isomer_shift_mm_per_s": 31, "quadrupole_coupling_mm_per_s": null}}}, "structure": {"cell": {"a": 4.316, "b": 14.059, "c": 9.961}, "sites": [["Np", "4c", 0, 0.2406, 0.25], ["I", "4c", 0, 0.5789, 0.25], ["I", "8f", 0, 0.146, 0.5659]], "relaxed_in": "r²SCAN+rVV10", "starting_structure": "a calculated one from the Materials Project"}, "ground_state": {"method": "r²SCAN+rVV10", "program": "dft", "energy_above_hull_meV_per_atom": 0, "magnetic_order": "antiferromagnetic"}, "notes_on_the_results": {"notes": ["At Np the calculation gives a quadrupole coupling eQVzz of −22.21 mm/s, from Vzz = −11.4 along a and η = 0.22, with Vzz in 10²¹ V/m².", "No quadrupole coupling is given as a value, since the f shell may be partly filled, and this calculation can't be relied on for which of its orbitals are filled.", "No hyperfine field is given, since at Np it usually comes mostly from the 5f electrons' orbital moment, which needs spin–orbit coupling.", "The remaining notes are on the crystal's structure and ground state.", "In its magnetic order, a distortion strains the crystal by up to 0.2% and shifts atoms by up to 0.01 Å, which is averaged out in the structure that is given.", "The ground state's band edges weren't searched for again with spin–orbit coupling, so its gap with that may be too wide."]}, "run_times": {"this_property": ["r²SCAN+rVV10 single point with electric field gradients (16 atoms, 80 k-points, spin-polarised, 800 eV cutoff): 7.2 min on 16 vCPUs (AMD EPYC)."]}}